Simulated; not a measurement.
{"formula": "C10H12N4O2SZn", "space_group": "P-1", "property": "band gap", "method": {"name": "HSE06, without phonons or spin–orbit coupling, but for the values that name the coupling", "program": "dft", "known_error": ""}, "notes": ["HSE06's band edges were sought on its k-mesh, at points where the ground state's bands lie at or near their edges, and where its own levels pointed to a narrower gap. So a place that symmetry doesn't fix is usually taken from those bands, and is only rough.", "Coordinates of k are in the reciprocal axes of the conventional cell."], "structure": {"cell": {"a": 7.104, "b": 8.294, "c": 10.425, "alpha": 77.42, "beta": 90.4, "gamma": 73.48}, "sites": [["Zn", "2i", -0.0078, 0.0653, 0.1521], ["C", "2i", 0.0288, 0.7209, 0.4979], ["C", "2i", 0.0663, 0.7916, 0.612], ["C", "2i", 0.0857, 0.249, 0.8947], ["C", "2i", 0.1507, 0.4037, 0.833], ["C", "2i", 0.2629, 0.7368, 0.6807], ["C", "2i", 0.3825, 0.9611, 0.3144], ["C", "2i", 0.3841, 0.3783, 0.1696], ["C", "2i", 0.3928, 0.4169, 0.2922], ["C", "2i", 0.4303, 0.6427, 0.6311], ["C", "2i", 0.4452, 0.7226, 0.8705], ["O", "2i", 0.0168, 0.7444, 0.0076], ["O", "2i", 0.1395, 0.12, 0.8427], ["N", "2i", 0.0697, 0.106, 0.3361], ["N", "2i", 0.2745, 0.7769, 0.7984], ["N", "2i", 0.2564, 0.0498, 0.3877], ["N", "2i", 0.4279, 0.0958, 0.64], ["H", "2i", 0.0499, 0.8002, 0.4036], ["H", "2i", 0.0974, 0.5097, 0.8819], ["H", "2i", 0.1224, 0.285, 0.505], ["H", "2i", 0.0989, 0.4457, 0.7288], ["H", "2i", 0.1284, 0.591, 0.5071], ["H", "2i", 0.3117, 0.3649, 0.8365], ["H", "2i", 0.2493, 0.4242, 0.1066], ["H", "2i", 0.2622, 0.4939, 0.3275], ["H", "2i", 0.326, 0.1266, 0.7057], ["H", "2i", 0.3834, 0.0646, 0.5575], ["H", "2i", 0.4215, 0.6186, 0.5336], ["H", "2i", 0.4439, 0.7613, 0.9635], ["S", "2i", 0.3262, 0.9112, 0.1689]], "relaxed_in": "r²SCAN+rVV10", "starting_structure": "a measured one from the Crystallography Open Database"}, "values": {"band_gap_eV": 2.88, "gap_type": "indirect", "valence_top_at": "near k = (0.56, 0.39, 0.16)", "conduction_bottom_at": "zone-boundary point k = (0.5, 0, −0.5)", "least_direct_gap_eV": 2.93, "least_direct_gap_at": "zone-boundary point k = (0.5, 0, 0)", "band_gap_with_spin_orbit_eV": 2.88}, "ground_state": {"method": "r²SCAN+rVV10", "program": "dft", "energy_above_hull_meV_per_atom": 199, "band_gap_eV": 2.18, "magnetic_order": "none"}, "notes_on_the_results": {"notes": ["Spin–orbit coupling doesn't change the gap in r²SCAN on this structure, and so is taken not to change HSE06's.", "The remaining notes are on the crystal's structure and ground state.", "Its volume ends 6% smaller than in the measured structure from which it began. The calculation leaves out thermal and zero-point expansion."]}, "run_times": {"this_property": ["HSE06 single point with band energies (60 atoms, 18 k-points, bands at 8 k-points): 35 s on 32 vCPUs (AMD EPYC).", "r²SCAN single point, 2 runs (60 atoms): 13 s (72 k-points) and 14 s (18 k-points) on 16 vCPUs.", "r²SCAN single point with band energies, 3 runs (60 atoms, 18 k-points): from 18 s (bands at 60 k-points) to 40 s (bands at 94 k-points) on 16 vCPUs, summing to 89 s.", "r²SCAN+SOC single point with band energies (60 atoms, 18 k-points, with a search for the band edges over many further k-points): 21 s on 16 vCPUs (AMD EPYC).", "Together these used 55 vCPU-minutes.", "Of these, the runs added for a study of the band edges with spin–orbit coupling (methods run: r²SCAN, r²SCAN+SOC) used 37 vCPU-minutes.", "A calculation may also rest on runs that weren't added for it."]}}